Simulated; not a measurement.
{"formula": "C16H16CoN2O4", "space_group": "P-1", "property": "one free layer's structure and bands, and the energy to peel it off the crystal", "method": {"name": "r²SCAN+rVV10, with HSE06 for the gap that is marked so", "program": "dft", "known_error": "Layers with moments or a Hubbard U are all but untested against measurement, and in our tests of r²SCAN+rVV10 on others its exfoliation energies lay within the wide scatter of measurements for three crystals and 35% under the one measurement for a fourth, the gaps of 11 monolayers were on average a fifth narrower than tunnelling spectra give on a substrate (which itself narrows them), and the ionisation energies of three dichalcogenides were within 0.15 eV of the usual values on a substrate, so that with the narrow gaps their affinities came out 0.4 to 0.6 eV too large, while wide-gap BN's ionisation energy was 1.5 eV too small. Those tests were all without HSE06."}, "notes": ["Energies are for each Å² that the layer has in the crystal.", "The gap is called direct or indirect in the zone of the layer's magnetic cell.", "Here k is in the reciprocal vectors of the layer's cell.", "The layer's values leave out spin–orbit coupling.", "The free layer keeps the order of spins that it has within the crystal, and no other was tried.", "The shortest contact between the crystal's layers is H–H.", "The layer was relaxed with about 14 Å of vacuum between its images, keeping its symmetry, and wasn't tested for distortions or unstable vibrations.", "The space group and the ground state are the bulk crystal's, as are the sizes of the errors in the later notes, though their warnings about the method hold for the layer too.", "The remaining notes are on the crystal's structure and ground state.", "Without a U, the gap in r²SCAN+rVV10 of a compound with moments on an open d shell can be several times too narrow.", "r²SCAN+rVV10 can choose the wrong magnetic order, or give one to a crystal that really has none."], "caution": "Some of these results are doubtful; see the notes after them.", "values": {"exfoliation_energy_meV_per_Å2": null, "layer_band_gap_eV": null, "layer_spacing_in_the_crystal_Å": 8.03, "shortest_contact_between_layers_Å": 2.11}, "structure": {"free_layer": {"layer_group_in_its_standard_setting": "p-1", "cell": {"a": 11.658, "b": 15.154, "gamma": 114.11}, "columns": ["element", "x", "y", "height_Å", "moment_within_its_sphere_μB"], "atoms": [["N", 0.0316, 0.1408, -1.387, -0.03], ["N", 0.5316, 0.6408, -1.387, 0.03], ["N", 0.2302, 0.9637, -1.371, -0.03], ["N", 0.7302, 0.4637, -1.371, 0.03], ["N", 0.2698, 0.5363, 1.371, -0.03], ["N", 0.7698, 0.0362, 1.371, 0.03], ["N", 0.4683, 0.3592, 1.387, -0.03], ["N", 0.9684, 0.8592, 1.387, 0.03], ["H", 0.2468, 0.28, -6.099, 0.0], ["H", 0.7468, 0.78, -6.099, 0.0], ["H", 0.1835, 0.3564, -5.362, 0.0], ["H", 0.6835, 0.8564, -5.362, 0.0], ["H", 0.3822, 0.2239, -4.83, 0.0], ["H", 0.8822, 0.7239, -4.83, 0.0], ["H", 0.1348, 0.2353, -4.809, 0.0], ["H", 0.6348, 0.7353, -4.809, 0.0], ["H", 0.4002, 0.3945, -4.505, 0.0], ["H", 0.9002, 0.8945, -4.505, 0.0], ["H", 0.283, 0.8129, -3.49, 0.0], ["H", 0.783, 0.3129, -3.49, 0.0], ["H", 0.4586, 0.2839, -3.342, 0.0], ["H", 0.9586, 0.7839, -3.342, 0.0], ["H", 0.1789, 0.9259, -3.323, 0.0], ["H", 0.6789, 0.4259, -3.323, 0.0], ["H", 0.3204, 0.6863, -3.208, 0.0], ["H", 0.8204, 0.1863, -3.208, 0.0], ["H", 0.2335, 0.414, -3.104, 0.0], ["H", 0.7335, 0.914, -3.104, 0.0], ["H", 0.4339, 0.5799, -3.103, 0.0], ["H", 0.9339, 0.0799, -3.103, 0.0], ["H", 0.1967, 0.3011, -2.397, 0.0], ["H", 0.6967, 0.8012, -2.397, 0.0], ["H", 0.1055, 0.6197, -0.62, 0.0], ["H", 0.6055, 0.1197, -0.62, 0.0], ["H", 0.2097, 0.5067, -0.571, 0.0], ["H", 0.7097, 0.0067, -0.571, 0.0], ["H", 0.4692, 0.1696, -0.295, 0.0], ["H", 0.9692, 0.6696, -0.295, 0.0], ["H", 0.3734, 0.2826, -0.273, 0.0], ["H", 0.8734, 0.7825, -0.273, 0.0], ["H", 0.1266, 0.2175, 0.273, 0.0], ["H", 0.6266, 0.7175, 0.273, 0.0], ["H", 0.0308, 0.3304, 0.295, 0.0], ["H", 0.5308, 0.8304, 0.295, 0.0], ["H", 0.2903, 0.9933, 0.571, 0.0], ["H", 0.7903, 0.4933, 0.571, 0.0], ["H", 0.3945, 0.8803, 0.62, 0.0], ["H", 0.8945, 0.3803, 0.62, 0.0], ["H", 0.3033, 0.1988, 2.397, 0.0], ["H", 0.8033, 0.6988, 2.397, 0.0], ["H", 0.0661, 0.9201, 3.103, 0.0], ["H", 0.5661, 0.4201, 3.103, 0.0], ["H", 0.2665, 0.086, 3.104, 0.0], ["H", 0.7665, 0.586, 3.104, 0.0], ["H", 0.1796, 0.8137, 3.208, 0.0], ["H", 0.6796, 0.3137, 3.208, 0.0], ["H", 0.3211, 0.5741, 3.323, 0.0], ["H", 0.8211, 0.0741, 3.323, 0.0], ["H", 0.0414, 0.2161, 3.342, 0.0], ["H", 0.5414, 0.7161, 3.342, 0.0], ["H", 0.217, 0.6871, 3.49, 0.0], ["H", 0.717, 0.1871, 3.49, 0.0], ["H", 0.0998, 0.1055, 4.505, 0.0], ["H", 0.5998, 0.6055, 4.505, 0.0], ["H", 0.3652, 0.2647, 4.809, 0.0], ["H", 0.8652, 0.7647, 4.809, 0.0], ["H", 0.1178, 0.2761, 4.83, 0.0], ["H", 0.6178, 0.7761, 4.83, 0.0], ["H", 0.3165, 0.1436, 5.362, 0.0], ["H", 0.8165, 0.6436, 5.362, 0.0], ["H", 0.2532, 0.22, 6.099, 0.0], ["H", 0.7532, 0.72, 6.099, 0.0], ["Co", 0.134, 0.0554, -1.35, -2.56], ["Co", 0.634, 0.5554, -1.35, 2.56], ["Co", 0.366, 0.4446, 1.35, -2.56], ["Co", 0.866, 0.9446, 1.35, 2.56], ["C", 0.2151, 0.2991, -5.159, 0.0], ["C", 0.7151, 0.7991, -5.159, 0.0], ["C", 0.3202, 0.3317, -4.119, 0.0], ["C", 0.8202, 0.8317, -4.119, 0.0], ["C", 0.3689, 0.2523, -3.866, 0.0], ["C", 0.8689, 0.7523, -3.866, 0.0], ["C", 0.2799, 0.1706, -3.019, 0.0], ["C", 0.7799, 0.6706, -3.019, 0.0], ["C", 0.2741, 0.3624, -2.844, 0.0], ["C", 0.7741, 0.8624, -2.844, 0.0], ["C", 0.2862, 0.8497, -2.554, 0.0], ["C", 0.7862, 0.3497, -2.554, 0.0], ["C", 0.2284, 0.9133, -2.477, 0.0], ["C", 0.7284, 0.4133, -2.477, 0.0], ["C", 0.3878, 0.6964, -2.415, 0.0], ["C", 0.8878, 0.1963, -2.415, 0.0], ["C", 0.4491, 0.6352, -2.353, 0.0], ["C", 0.9491, 0.1352, -2.353, 0.0], ["C", 0.3696, 0.4115, -1.754, 0.0], ["C", 0.8696, 0.9115, -1.754, 0.0], ["C", 0.4123, 0.7688, -1.447, -0.01], ["C", 0.9123, 0.2688, -1.447, 0.01], ["C", 0.3492, 0.8354, -1.44, 0.01], ["C", 0.8492, 0.3354, -1.44, -0.01], ["C", 0.0568, 0.2106, -0.474, 0.0], ["C", 0.5568, 0.7106, -0.474, 0.0], ["C", 0.0006, 0.2752, -0.469, 0.0], ["C", 0.5006, 0.7752, -0.469, 0.0], ["C", 0.2911, 0.9512, -0.302, 0.0], ["C", 0.7911, 0.4512, -0.302, 0.0], ["C", 0.35, 0.8884, -0.292, 0.0], ["C", 0.85, 0.3885, -0.292, 0.0], ["C", 0.15, 0.6116, 0.292, 0.0], ["C", 0.65, 0.1115, 0.292, 0.0], ["C", 0.2089, 0.5488, 0.302, 0.0], ["C", 0.7089, 0.0488, 0.302, 0.0], ["C", 0.4994, 0.2248, 0.469, 0.0], ["C", 0.9994, 0.7248, 0.469, 0.0], ["C", 0.4432, 0.2894, 0.474, 0.0], ["C", 0.9432, 0.7894, 0.474, 0.0], ["C", 0.1508, 0.6646, 1.44, 0.01], ["C", 0.6508, 0.1646, 1.44, -0.01], ["C", 0.0877, 0.7312, 1.447, -0.01], ["C", 0.5877, 0.2312, 1.447, 0.01], ["C", 0.1304, 0.0885, 1.754, 0.0], ["C", 0.6304, 0.5885, 1.754, 0.0], ["C", 0.0509, 0.8648, 2.353, 0.0], ["C", 0.5509, 0.3648, 2.353, 0.0], ["C", 0.1122, 0.8036, 2.415, 0.0], ["C", 0.6122, 0.3036, 2.415, 0.0], ["C", 0.2716, 0.5867, 2.477, 0.0], ["C", 0.7716, 0.0867, 2.477, 0.0], ["C", 0.2138, 0.6503, 2.554, 0.0], ["C", 0.7138, 0.1503, 2.554, 0.0], ["C", 0.2259, 0.1376, 2.844, 0.0], ["C", 0.7259, 0.6376, 2.844, 0.0], ["C", 0.2201, 0.3294, 3.019, 0.0], ["C", 0.7201, 0.8294, 3.019, 0.0], ["C", 0.1311, 0.2477, 3.866, 0.0], ["C", 0.6311, 0.7477, 3.866, 0.0], ["C", 0.1798, 0.1683, 4.119, 0.0], ["C", 0.6798, 0.6683, 4.119, 0.0], ["C", 0.2849, 0.2009, 5.159, 0.0], ["C", 0.7849, 0.7009, 5.159, 0.0], ["O", 0.1808, 0.1059, -3.481, -0.04], ["O", 0.6808, 0.6059, -3.481, 0.04], ["O", 0.4844, 0.4397, -2.019, 0.03], ["O", 0.9844, 0.9397, -2.019, -0.03], ["O", 0.3047, 0.1706, -1.78, -0.05], ["O", 0.8047, 0.6706, -1.78, 0.05], ["O", 0.3253, 0.4238, -0.649, -0.03], ["O", 0.8253, 0.9238, -0.649, 0.03], ["O", 0.1747, 0.0762, 0.649, -0.03], ["O", 0.6747, 0.5762, 0.649, 0.03], ["O", 0.1953, 0.3294, 1.78, -0.05], ["O", 0.6953, 0.8294, 1.78, 0.05], ["O", 0.0156, 0.0603, 2.019, 0.03], ["O", 0.5156, 0.5603, 2.019, -0.03], ["O", 0.3192, 0.3941, 3.481, -0.04], ["O", 0.8192, 0.8941, 3.481, 0.04]], "relaxed_in": "r²SCAN+rVV10"}, "bulk_crystal": {"cell": {"a": 7.815, "b": 9.339, "c": 10.459, "alpha": 110.61, "beta": 92.48, "gamma": 101.41}, "sites": [["N", "2i", 0.1417, 0.1723, 0.3247], ["N", "2i", 0.159, 0.7922, 0.9628], ["H", "2i", 0.0436, 0.9666, 0.6099], ["H", "2i", 0.0332, 0.3611, -0.0091], ["H", "2i", 0.0583, 0.7597, 0.3891], ["H", "2i", 0.0562, 0.5823, 0.2106], ["H", "2i", 0.2556, 0.2544, 0.7216], ["H", "2i", 0.325, 0.3293, 0.2765], ["H", "2i", 0.3293, 0.5531, 0.4919], ["H", "2i", 0.355, 0.7196, 0.6771], ["H", "2i", 0.3603, 0.9202, 0.8977], ["H", "2i", 0.3341, 0.0079, 0.6498], ["H", "2i", 0.354, 0.5832, 0.2027], ["H", "2i", 0.3673, 0.3883, 0.9738], ["H", "2i", 0.464, 0.123, 0.5702], ["H", "2i", 0.491, 0.5995, 0.3481], ["H", "2i", 0.5048, 0.2582, 0.9563], ["H", "2i", 0.4687, 0.5126, 0.818], ["Co", "2i", 0.1594, 0.9853, 0.1424], ["C", "2i", 0.037, 0.5276, 0.8073], ["C", "2i", 0.0299, 0.2687, 0.5416], ["C", "2i", 0.0369, 0.151, 0.4177], ["C", "2i", 0.0487, 0.6514, 0.931], ["C", "2i", 0.1378, 0.4188, 0.5744], ["C", "2i", 0.144, 0.547, 0.7077], ["C", "2i", 0.2294, 0.1603, 0.9388], ["C", "2i", 0.2433, 0.316, 0.3544], ["C", "2i", 0.2444, 0.4402, 0.4756], ["C", "2i", 0.2618, 0.6926, 0.7434], ["C", "2i", 0.2658, 0.8094, 0.8699], ["C", "2i", 0.3818, 0.2702, 0.9114], ["C", "2i", 0.3887, 0.2601, 0.763], ["C", "2i", 0.397, 0.9181, 0.2695], ["C", "2i", 0.4409, 0.1106, 0.6686], ["C", "2i", 0.4895, 0.5935, 0.242], ["O", "2i", 0.0968, 0.0986, 0.8493], ["O", "2i", 0.243, 0.1455, 0.0539], ["O", "2i", 0.245, 0.8354, 0.2596], ["O", "2i", 0.4193, 0.0271, 0.2216]], "relaxed_in": "r²SCAN+rVV10", "starting_structure": "a measured one from the Crystallography Open Database"}}, "ground_state": {"method": "r²SCAN+rVV10", "program": "dft", "energy_above_hull_meV_per_atom": 158, "magnetic_order": "antiferromagnetic"}, "notes_on_the_results": {"notes": ["The state of the free layer is in doubt, since its cell was still changing at our limit on its steps. So the relaxed layer's figures are unreliable, and none is given as a value. Its structure is given as its runs left it.", "The layer changes its shape when it's freed, with atoms moving by up to 1.0 Å.", "The crystal's layers may have a better stacking, from which peeling would take more, but the search for it didn't settle.", "The layer's gap comes out indirect, with its valence top at k = (0, 0.5) and its conduction bottom at Γ, but by under 0.1 eV, too little for the method to settle.", "In HSE06, by the DFT code, at the same positions and without spin–orbit coupling, the layer's gap is 2.91 eV. The crystal's gap in HSE06 is 2.91 eV.", "The cell given is the layer's magnetic one, with 2 times the area of its chemical cell."]}, "run_times": {"this_property": ["r²SCAN+rVV10 single point, 12 runs (156 atoms, spin-polarised): from 61 s to 93 s (both of those: 16 k-points) on 16 vCPUs, summing to 15 min.", "r²SCAN+rVV10 relaxation in a fixed cell, 12 runs (156 atoms, 4 k-points, spin-polarised, cell with vacuum): from 2.4 min (8 steps) to 5.8 min (13 steps) on 16 vCPUs (AMD EPYC), summing to 47 min.", "r²SCAN+rVV10 single point with band energies, 2 runs (156 atoms, 4 k-points, spin-polarised, cell with vacuum): 5.4 min (bands at 40 k-points) and 9.8 min (bands at 60 k-points) on 16 vCPUs (AMD EPYC).", "HSE06 single point with band energies, 2 runs (156 atoms, 4 k-points, bands at 1 k-point, spin-polarised): 2.0 min and 7.2 min (cell with vacuum) on 32 vCPUs.", "Together these used 26 vCPU-hours."]}}